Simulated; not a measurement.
{"formula": "KSi2P3", "space_group": "C2/c", "property": "an insulator's band gap by Slater's half-occupation idea, a semilocal stand-in for GW", "method": {"name": "the DFT-1/2 method, starting from the crystal as relaxed in r²SCAN", "program": "VASP 6.6.1; Quantum ESPRESSO 7.5 for the free atoms' tabulated potentials", "run_in": "PBEsol-1/2", "in_general": "Ferreira, Marques and Teles's method (2008) adds to PBEsol the change in an atom's potential on losing half an electron, cut off to give the widest gap. It is self-consistent, without spin–orbit coupling. Against Tran and Blaha's measured gaps (2017), ours average 0.3 eV too wide for 32 semiconductors (at worst 1.0), and too narrow for five wide-gap oxides (0.5), seven wide-gap halides (1.0), and copper(I) oxide and halides (0.9). Quantum ESPRESSO's atomic code gives that change in the potential, and VASP the levels. Our own scripts trim the change, add it to the PAW data, choose the shells and radii, and find the band edges.", "caveats": ["Its base functional and its rule for d shells were kept here partly because the alternatives overshot measured gaps further, and this crystal may have been among those compared."]}, "structure": {"cell": {"a": 10.17, "b": 10.169, "c": 21.15, "beta": 96.91}, "sites": [["K", "8f", 0.0791, 0.1877, 0.0678], ["K", "8f", 0.1703, 0.4371, 0.432], ["Si", "4e", 0, 0.0605, 0.25], ["Si", "4e", 0, 0.5643, 0.25], ["Si", "8f", 0.0311, 0.1876, 0.874], ["Si", "8f", 0.2191, 0.4376, 0.6265], ["Si", "8f", 0.2481, 0.1876, 0.75], ["P", "8f", 0.0786, 0.3129, 0.5637], ["P", "8f", 0.1019, 0.4306, 0.185], ["P", "8f", 0.1155, 0.0554, 0.6838], ["P", "8f", 0.1345, 0.1942, 0.3151], ["P", "8f", 0.1487, 0.3197, 0.8162], ["P", "8f", 0.1719, 0.0624, 0.9364]], "relaxed_in": "r²SCAN", "starting_structure": "a measured one from the Crystallography Open Database"}, "values": {"band_gap_in_PBEsol-1/2_in_eV": 1.59, "excess_of_the_least_direct_gap_over_the_band_gap_in_PBEsol-1/2_in_eV": 0.02}, "notes_on_the_results": {"notes": ["Band gap in PBEsol-1/2, by VASP, on the structure that r²SCAN gave: 1.59 eV, indirect, from a point near k = (0, 0.13, 0) to Γ. At their nearest, the two edges' k-points lie 0.08 Å⁻¹ apart. The least direct gap is 1.60 eV, at a point near k = (0, 0.02, 0.06). Here k is in the reciprocal axes of the conventional cell.", "In plain PBEsol, the valence top's projection on the atoms' orbitals is 90% P p. Half an electron was taken from P 3p.", "The radius was scanned on a coarser k-mesh, where plain PBEsol gives a gap of 0.88 eV. With P 3p's potential cut off at 1.69, 1.98 and 2.31 Å, the gap is 1.54, 1.61 and 1.46 eV, so 1.92 Å was taken, at the peak of a curve through those.", "With the correction, the projection is 95% P p at the valence top, and 38% Si p, 24% P d and 20% P s at the conduction bottom.", "Band gap in r²SCAN itself, by our DFT code in the ground state: 1.23 eV, indirect, from a point near k = (0.27, 0.27, 0) to Γ."]}, "run_times": {"this_calculation": ["VASP, PBEsol-1/2 ground state and band-edge search, with the coarser runs that choose the correction (48 atoms, 15 k-points): 57 min on 16 vCPUs (AMD EPYC)."]}}